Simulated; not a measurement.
{"formula": "Ca2Al2Hf2O9", "space_group": "Pbcn", "property": "point defect", "of": {"defect": "Li on Ca's site"}, "method": {"name": "DD-RSH-CAM supercell at one k-point, with the atoms held where r²SCAN left them after a search in PBEsol, and corrected for its size", "program": "VASP 6.6.1, with our DFT code for the band gap and the permittivities, and pydefect 0.10.1 for the correction", "known_error": "Four deep acceptors' levels were 0.4 to 1.2 eV deeper than measured."}, "notes": ["Charges from +3 to −1 were calculated, in a supercell of 120 atoms whose images lie 10.6 Å apart. There, at one mean-value k-point, away from Γ, VASP relaxed 14 defect structures with PBEsol, and then, with r²SCAN, the best at each charge that the defect held. A relaxation stops, often at its first step in the second functional, once it is predicted to gain under 4 meV more in the first or 8 meV in the second, and that gain is counted. One that runs out of steps may have up to 50 meV left. The size correction (after Kumagai and Oba) uses a static permittivity of 10.1 to 13.8 by axis.", "VASP then ran DD-RSH-CAM on four of the defect's structures and on the perfect cell, with the atoms held. Those are the states that were stable in r²SCAN or might become so, and the hybrid hasn't tested any other charge. The valence-band top is the perfect cell's highest level, moved by r²SCAN's step from its k-point to the true top, and the gap of 8.5 eV is DD-RSH-CAM's by our DFT code. These values leave out spin–orbit coupling, which hardly changes the ground state's gap. DD-RSH-CAM's share of exact exchange falls from 100% at short range to 29% at long range, which is the inverse of the crystal's electronic permittivity, and is half way between at 0.3 Å. Where a band edge is made of d levels whose shell isn't full, DD-RSH-CAM's gap can be far too wide: by 1 to 3 eV in the monoxides from MnO to NiO (Liu et al., 2020, J. Phys.: Condens. Matter 32, 015502). In our tests it is 0.7 eV too wide in TiO₂, whose shell is empty, and in LiCoO₂, whose cobalt has no moment, it is 6.5 eV where HSE06 gives 4.2.", "This Li has no valence electron left to give once the defect's charge is −1, so at +1 the further holes are on the host's atoms. Only the nearest neighbours are listed, so longer bonds may be left out.", "The remaining notes are on the crystal's structure and ground state.", "The gap in r²SCAN is typically 20 to 30% too narrow, by our tests."], "caution": "Some of these results are doubtful; see the notes after them.", "values": {"host_band_gap_eV": 8.49, "stable_charges": [1, 0, -1], "further_charges_may_be_stable": true, "transition_levels": [{"charges": "+1/0", "above_valence_band_eV": 0.98, "below_conduction_band_eV": 7.51}, {"charges": "0/-1", "above_valence_band_eV": 2.37, "below_conduction_band_eV": 6.13}]}, "structure": {"cell": {"a": 9.074, "b": 5.53, "c": 14.904}, "sites": [["Ca", "8d", 0.0643, 0.1392, 0.1442], ["Al", "8d", 0.1586, 0.3073, 0.528], ["Hf", "8d", 0.1537, 0.3587, 0.8326], ["O", "4c", 0, 0.4816, 0.25], ["O", "8d", 0.0125, 0.2318, 0.9266], ["O", "8d", 0.1636, 0.3108, 0.4095], ["O", "8d", 0.1645, 0.0309, 0.7724], ["O", "8d", 0.2279, 0.4227, 0.0723]], "relaxed_in": "r²SCAN", "starting_structure": "a guess, made by putting other elements into another crystal's structure, and relaxing or resizing it with learned potentials"}, "ground_state": {"method": "r²SCAN", "program": "our DFT code", "energy_above_hull_meV_per_atom": 0, "magnetic_order": "none"}, "notes_on_the_results": {"notes": ["As the Fermi level rises through the gap, the defect's charge goes from +1 to 0, then −1. (+1/0) lies 0.98 eV above the valence-band top and 7.51 eV below the conduction-band bottom. (0/−1) lies 2.37 eV above the valence-band top and 6.13 eV below the conduction-band bottom.", "Counting from the valence-band top, the study from r²SCAN's energies, in HSE06's gap of 6.8 eV, has (0/−1) at 1.54 eV. That puts (0/−1) 5.30 eV below HSE06's conduction-band bottom. That study's energy at a charge of 0 isn't plain r²SCAN's, whose self-interaction tends to spread a carrier. The trapped hole's energy is taken from its orbital, as calculated in the same structure without that carrier.", "At a charge of −1, it has 4 O at 2.02 to 2.41 Å, where Ca had 7 O at 2.32 to 2.60 Å (of which 3 O are now 2.98 to 3.06 Å away), and lies 0.5 Å off the site. At a charge of 0, with one unpaired electron and 83% of the atoms' spin on one O, it has 4 O at 2.03 to 2.44 Å, where Ca had 7 O at 2.32 to 2.60 Å (of which 3 O are now 3.03 to 3.26 Å away), and lies 0.7 Å off the site. At a charge of +1, it has 5 O at 2.13 to 2.44 Å, where Ca had 7 O at 2.32 to 2.60 Å (of which 3 O are now 3.22 to 3.61 Å away), and lies 0.8 Å off the site, and one O atom has moved 1.0 Å off its site, and two O have formed a bond of 1.54 Å.", "At a charge of +1, DD-RSH-CAM leaves a force of 1.5 eV/Å, net of any in the perfect cell, on an atom, so that state might gain up to some tenths of an eV by relaxing. With self-interaction taken out, the study in r²SCAN traps a hole 1.54 eV from the valence-band top, at a charge of 0. Methods can differ by half an eV or more on such a carrier, even on one structure.", "No starting structure put a second hole into the first one's distortion, so a state with two may lie lower than any here, which would deepen its level or add one.", "In the study in r²SCAN, the last hole at a charge of +1 is bound hardly more deeply, if at all, than one that traps itself in the perfect crystal, which gains 0.85 eV with its self-interaction avoided. So it may belong or pass to the host, and that charge may not be stable."]}, "run_times": {"this_property": ["Our DFT code, r²SCAN DFPT permittivity and Born charges with their ground state (60 atoms, 12 k-points, further k-points of its own for the field's response): 79 s on 16 vCPUs (Intel Xeon).", "Our DFT code, RPA@r²SCAN dielectric matrix at one q-point with its ground state (60 atoms, 2 k-points, 3,120 empty bands, 100 eV screening cutoff): 10 min on 16 vCPUs (Intel Xeon).", "Our DFT code, DD-RSH-CAM single point (60 atoms, 8 k-points): 2.0 min on 32 vCPUs (AMD EPYC).", "Our DFT code, DD-RSH-CAM's screened stand-in single point with band energies (60 atoms, 8 k-points, bands at 2 k-points): 3.4 min on 32 vCPUs (AMD EPYC).", "Our DFT code, HSE06 single point with band energies (60 atoms, 8 k-points, bands at 2 k-points): 2.5 min on 32 vCPUs (AMD EPYC).", "Our DFT code, r²SCAN single point with band energies (60 atoms, 30 k-points, bands at 4 k-points): 24 s on 16 vCPUs (Intel Xeon).", "Our DFT code, r²SCAN DFPT Γ-point phonons, permittivity and Born charges with their ground state (60 atoms, 12 k-points, further k-points of its own for the field's response): 6.5 min on 16 vCPUs (Intel Xeon).", "pydefect, finite-size charge corrections, 25 runs: 2 to 4 s each on 4 vCPUs, summing to 65 s.", "Its runs, timed or not, include those on the perfect crystal, and the semilocal search for the defect's structures."]}}